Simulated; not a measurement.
{"formula": "La6Te3SeS2", "space_group": "C2/m", "property": "relaxed structure and formation energy", "method": {"name": "r²SCAN+rVV10", "program": "dft"}, "notes": ["A learned potential took the relaxation's first steps, and DFT finished it. No distortion of lower symmetry was looked for, except any that an order of spins or orbitals brings, so the crystal may be unstable against one.", "The values with spin–orbit coupling rest on a further run, with no atom moved. All the others leave it out.", "The hull is built from a list of measured and predicted phases of these elements, in the same method. Most of those were relaxed by a learned potential and then loosely by DFT, which in a few left the potential's cell as it was.", "The states at the Fermi level are averaged over about 0.1 eV.", "A label such as La1 counts that element's sites, in the structure's order.", "Our list of phases has no other structure of this formula, so none was compared."], "values": {"formation_energy_eV_per_atom": -2.119, "energy_above_hull_meV_per_atom": 3, "cohesive_energy_eV_per_atom": 5.6, "band_gap_eV": 0.0, "states_at_fermi_level_per_eV_per_atom": 0.34, "unenhanced_sommerfeld_coefficient_mJ_per_K2_per_mol_of_atoms": 0.8, "density_g_per_cm3": 6.3, "volume_Å3_per_atom": 29.83, "magnetic_order": "none", "formation_energy_with_spin_orbit_eV_per_atom": -2.116, "band_gap_with_spin_orbit_eV": 0.0, "states_at_fermi_level_with_spin_orbit_per_eV_per_atom": 0.34, "dimensions_of_bonding": 3, "is_polar": false, "nearest_neighbours_Å": {"La–S": 2.93, "La–Se": 3.0, "La–Te": 3.22}, "neighbours": {"La1": "2 S at 2.93 Å, 1 Se at 3.00 Å, 3 Te (1 at 3.22 and 2 at 3.27 Å) and 3 La (1 at 3.91 and 2 at 4.04 Å) [LaS₂SeTe₃ octahedron, angles 82 to 96°]", "La2": "2 S at 2.93 Å, 1 Se at 3.01 Å, 3 Te (1 at 3.24 and 2 at 3.28 Å) and 3 La (1 at 3.94, 1 at 4.04 and 1 at 4.05 Å) [LaS₂SeTe₃ octahedron, angles 83 to 96°]", "Te1": "6 La (2 at 3.22 and 4 at 3.28 Å)", "Te2": "6 La (2 at 3.24, 2 at 3.27 and 2 at 3.28 Å)", "Se": "6 La (2 at 3.00 and 4 at 3.01 Å)", "S": "6 La at 2.93 Å"}, "lowest_mixture_of_other_formulas": [{"formula": "LaTe", "space_group": "Fm-3m", "share_of_atoms": 0.5, "formation_energy_eV_per_atom": -1.842, "structure_is_from": "the Materials Project"}, {"formula": "LaS", "space_group": "Fm-3m", "share_of_atoms": 0.333, "formation_energy_eV_per_atom": -2.466, "structure_is_from": "the Materials Project"}, {"formula": "LaSe", "space_group": "Fm-3m", "share_of_atoms": 0.167, "formation_energy_eV_per_atom": -2.274, "structure_is_from": "the Materials Project"}], "energy_above_that_mixture_meV_per_atom": 3}, "structure": {"cell": {"a": 7.536, "b": 13.052, "c": 7.701, "beta": 109.03}, "sites": [["La", "4i", 0.2294, 0, 0.7126], ["La", "8j", 0.2424, 0.3292, 0.715], ["Te", "2a", 0, 0, 0], ["Te", "4g", 0, 0.3363, 0], ["Se", "2d", 0, 0.5, 0.5], ["S", "4h", 0, 0.1671, 0.5]], "relaxed_in": "r²SCAN+rVV10", "before_relaxation": {"source": "a calculated one from the Alexandria database", "space_group": "C2/m", "cell": {"a": 7.554, "b": 13.089, "c": 7.727, "beta": 109.03}, "sites": [["La", "4i", 0.2288, 0, 0.7126], ["La", "8j", 0.2427, 0.329, 0.7149], ["Te", "2a", 0, 0, 0], ["Te", "4g", 0, 0.3363, 0], ["Se", "2d", 0, 0.5, 0.5], ["S", "4h", 0, 0.1671, 0.5]]}}, "notes_on_the_results": {"notes": ["Through its 3 Te, 1 Se and 2 S, each La shares edges with 12 La, and corners with 6 La (La–S/Se/Te–La 177 to 180°).", "The formation energy is relative to double hcp La, trigonal Te, trigonal Se and orthorhombic S₈.", "No lower state came from starting with parallel spins."], "on_the_method": {"known_error": "On compounds with a large volume per atom in our tests, it missed measured formation enthalpies by 0.06 eV per atom and volumes by 1.7% on average. Its competing phases and elements may have used any of our builds. Put on one zero, their energies agreed within 0.13 meV per atom in nine of ten, but about one magnetic run in fifty ended in another state."}}, "run_times": {"relaxation_and_ground_state": ["The learned potential PET-MAD, first guess at the structure, which DFT may not use (12 atoms): 16 s on 4 vCPUs (AMD EPYC).", "r²SCAN+rVV10 single point (12 atoms, 3×3×3 k-mesh, spin-polarised): 24 s on 4 vCPUs (AMD EPYC).", "r²SCAN+rVV10 single point, 4 runs (12 atoms): from 8 s (100 k-points, light settings) to 15 s (256 k-points) on 16 vCPUs (AMD EPYC), summing to 44 s.", "r²SCAN+rVV10 relaxation (12 atoms, 5×5×5 k-mesh, 4 steps): 16 s on 16 vCPUs (AMD EPYC).", "r²SCAN+rVV10 single point with band energies (12 atoms, 135 k-points, bands at 189 k-points): 27 s on 16 vCPUs (AMD EPYC).", "r²SCAN+rVV10 single point with density of states (12 atoms, 63 k-points, 504-point k-mesh for the density of states): 29 s on 16 vCPUs (AMD EPYC).", "r²SCAN+rVV10+SOC single point with density of states (12 atoms, 63 k-points, 504-point k-mesh for the density of states): 1.8 min on 16 vCPUs (AMD EPYC).", "Together these used 63 vCPU-minutes."]}}